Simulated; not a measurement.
{"formula": "C10H6Br2O2S3", "space_group": "P-1", "property": "electric field gradients and quadrupole couplings", "method": {"name": "r²SCAN+rVV10", "program": "dft", "known_error": "In our tests on 74 crystals, 83 quadrupole couplings of various elements lay typically 10% from the measured ones, and within 25% four times in five, though small ones can be far off."}, "notes": ["The gradients are for atoms at rest. Vzz is the tensor's principal value of largest size. A coupling is the size of eQVzz/h, for the isotope's tabulated quadrupole moment Q (Stone, IAEA, INDC(NDS)-0833, 2021). A site's number counts its element's sites in the structure's order.", "Our tests had no ²H. Where water or a CH₃, NH₃ or NH₄ group turns, a measured coupling is an average, and can be far smaller.", "The remaining notes are on the crystal's structure and ground state.", "In a crystal of molecules, the gap in r²SCAN+rVV10 was typically 35 to 45% narrower than by G₀W₀ in our tests."], "caution": "Some of these results are doubtful; see the notes after them.", "values": {"sites": {"C1": {"Vzz_1e21_V_per_m2": 2.13, "asymmetry": 0.63}, "C2": {"Vzz_1e21_V_per_m2": -1.58, "asymmetry": 0.79}, "C3": {"Vzz_1e21_V_per_m2": 1.24, "asymmetry": 0.88}, "C4": {"Vzz_1e21_V_per_m2": 2.65, "asymmetry": 0.2}, "C5": {"Vzz_1e21_V_per_m2": -1.56, "asymmetry": 0.84}, "C6": {"Vzz_1e21_V_per_m2": 1.69, "asymmetry": 0.35}, "C7": {"Vzz_1e21_V_per_m2": 1.24, "asymmetry": 0.77}, "C8": {"Vzz_1e21_V_per_m2": 1.88, "asymmetry": 0.38}, "C9": {"Vzz_1e21_V_per_m2": 2.64, "asymmetry": 0.2}, "C10": {"Vzz_1e21_V_per_m2": 2.02, "asymmetry": 0.59}, "H1": {"Vzz_1e21_V_per_m2": 2.71, "asymmetry": 0.05, "isotope": "2H", "quadrupole_coupling_size_MHz": 0.187, "highest_NQR_line_MHz": 0.143}, "H2": {"Vzz_1e21_V_per_m2": 2.59, "asymmetry": 0.04, "isotope": "2H", "quadrupole_coupling_size_MHz": 0.179, "highest_NQR_line_MHz": 0.136}, "H3": {"Vzz_1e21_V_per_m2": 2.9, "asymmetry": 0.07, "isotope": "2H", "quadrupole_coupling_size_MHz": 0.201, "highest_NQR_line_MHz": 0.154}, "H4": {"Vzz_1e21_V_per_m2": 2.88, "asymmetry": 0.07, "isotope": "2H", "quadrupole_coupling_size_MHz": 0.199, "highest_NQR_line_MHz": 0.153}, "H5": {"Vzz_1e21_V_per_m2": 2.68, "asymmetry": 0.03, "isotope": "2H", "quadrupole_coupling_size_MHz": 0.185, "highest_NQR_line_MHz": 0.14}, "H6": {"Vzz_1e21_V_per_m2": 2.62, "asymmetry": 0.05, "isotope": "2H", "quadrupole_coupling_size_MHz": 0.181, "highest_NQR_line_MHz": 0.138}, "O1": {"Vzz_1e21_V_per_m2": 12.1, "asymmetry": 0.08, "isotope": "17O", "quadrupole_coupling_size_MHz": 7.5, "highest_NQR_line_MHz": 2.25}, "O2": {"Vzz_1e21_V_per_m2": 11.9, "asymmetry": 0.06, "isotope": "17O", "quadrupole_coupling_size_MHz": 7.37, "highest_NQR_line_MHz": 2.21}, "S1": {"Vzz_1e21_V_per_m2": 17.3, "asymmetry": 0.65, "isotope": "33S", "quadrupole_coupling_size_MHz": 29.1, "highest_NQR_line_MHz": 15.5}, "S2": {"Vzz_1e21_V_per_m2": 17.3, "asymmetry": 0.65, "isotope": "33S", "quadrupole_coupling_size_MHz": 29.0, "highest_NQR_line_MHz": 15.5}, "S3": {"Vzz_1e21_V_per_m2": 0.96, "asymmetry": 0.4, "isotope": "33S", "quadrupole_coupling_size_MHz": 1.61, "highest_NQR_line_MHz": 0.828}, "Br1": {"Vzz_1e21_V_per_m2": 81.4, "asymmetry": 0.11, "Vzz_axis": "towards a neighbouring C", "isotope": "79Br", "quadrupole_coupling_size_MHz": 608, "highest_NQR_line_MHz": 304}, "Br2": {"Vzz_1e21_V_per_m2": 81.5, "asymmetry": 0.07, "Vzz_axis": "towards a neighbouring C", "isotope": "79Br", "quadrupole_coupling_size_MHz": 608, "highest_NQR_line_MHz": 304}}}, "structure": {"cell": {"a": 5.749, "b": 10.478, "c": 10.856, "alpha": 73.03, "beta": 88.05, "gamma": 79.47}, "sites": [["C", "2i", 0.0129, 0.2881, 0.1696], ["C", "2i", 0.0512, 0.4852, 0.7055], ["C", "2i", 0.0607, 0.7268, 0.6945], ["C", "2i", 0.0763, 0.2404, 0.8083], ["C", "2i", 0.0978, 0.6185, 0.643], ["C", "2i", 0.1297, 0.6866, 0.1623], ["C", "2i", 0.145, 0.5453, 0.2225], ["C", "2i", 0.1415, 0.8425, 0.613], ["C", "2i", 0.2393, 0.8194, 0.5033], ["C", "2i", 0.3514, 0.4376, 0.2202], ["H", "2i", 0.0152, 0.1952, 0.1427], ["H", "2i", 0.1044, 0.6279, 0.897], ["H", "2i", 0.1364, 0.936, 0.637], ["H", "2i", 0.2658, 0.7312, 0.1025], ["H", "2i", 0.3982, 0.3681, 0.3164], ["H", "2i", 0.5053, 0.4792, 0.176], ["O", "2i", 0.2879, 0.4071, 0.9904], ["O", "2i", 0.4831, 0.2074, 0.1628], ["S", "2i", 0.23, 0.6589, 0.4949], ["S", "2i", 0.2532, 0.3405, 0.7095], ["S", "2i", 0.3038, 0.329, 0.1251], ["Br", "2i", 0.1847, 0.0533, 0.8628], ["Br", "2i", 0.3754, 0.9387, 0.3702]], "relaxed_in": "r²SCAN+rVV10", "starting_structure": "a measured one from the Crystallography Open Database"}, "ground_state": {"method": "r²SCAN+rVV10", "program": "dft", "energy_above_hull_meV_per_atom": 294, "magnetic_order": "none"}, "notes_on_the_results": {"notes": ["By Löwdin's projections, Br1's p orbital along the axis of Vzz holds 1.15 electrons, and the two across it 1.93 each on average; Br2's p orbital along the axis of Vzz holds 1.14 electrons, and the two across it 1.93 each on average. These counts move charge from anions to cations, so they compare only between sites with like neighbours, and to about 0.03 electron. In our tests such counts followed large changes of a gradient, but not always those of about 10%.", "Where the asymmetry is near 1, Vzz's sign and axis say little."]}, "run_times": {"this_property": ["r²SCAN+rVV10 single point with electric field gradients (46 atoms, 72 k-points): 24 s on 16 vCPUs (AMD EPYC).", "r²SCAN+rVV10 single point (46 atoms, 72 k-points): 41 s on 16 vCPUs (AMD EPYC).", "Together these used 17 vCPU-minutes."]}}